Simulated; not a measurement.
{"material": "amorphous SiO₂/largely crystalline HfO₂ with an oxide layer of 50% In and 50% Nb", "family": "dipole layers between amorphous silica and largely crystalline hafnia", "design": {"dopant": "Nb", "codopant": "In", "share": 50}, "added_cations_1e14_per_cm2": {"In": 3.63, "Nb": 3.63}, "method": "Learned potentials made this structure. NEP89 quenched the two films, and PET-MAD relaxed them, and then, with every mass set to 25 u, melted the middle of the stack at 5000 K, held it at 3200 K for 4.5 ps, cooled it to 1400 K in 9 ps and then to 100 K, and relaxed it. r²SCAN at 500 eV (PAW, Γ point, dipole correction) then relaxed it for up to 12 steps, towards 0.12 eV/Å. Atoms tagged 0 stayed where the potentials put them, and those tagged 2 moved as one body. The undoped stacks' and crystalline oxides' values were calculated beforehand in the DFT code, with the same PAW files. A threshold shift is the vacuum step of a blank, which is the same stack with a layer of HfO₂, less this stack's.", "check_against_measurements": "This method missed its check: for six elements, differences between mean shifts were 0.32 V off, where 0.25 was allowed and predicting no change gives 0.44. That supports a large change's direction, and not its size. The other quantities are unchecked. No measured shift was compared for In. No measured shift was compared for Nb.", "limits": "There is no silicon channel, gate metal or fixed charge, and the layer was put at the interface by hand. The potentials have no explicit long-range electrostatics. PET-MAD's energies favour large dipoles more than r²SCAN's do, so it probably exaggerates differences between layers. The slab's free faces can set its gap. The melt's height is fixed by an assumed volume for each oxide, which the added thickness mostly repeats.", "note": "This is one small glass. Its step scatters from glass to glass by 0.6 to 1.2 V, depending on the layer, so only the mean of many is a prediction. A state's shares are as the DFT code divides it among the atoms, and another division would give other shares.", "zero_of_the_shifts": "The blank only adds HfO₂ to HfO₂, which should shift nothing, yet its vacuum step lies 0.26 ± 0.05 V from that of the stack with no layer, for an unknown cause. So the zero of these shifts is unsure by about that much, and those from the blank were mostly more negative than the measured ones. This layer's mean shift is negative from the blank and positive from the stack with no layer, so the calculation doesn't show which way it moves a threshold.", "threshold_shift_of_all_cells_V": {"mean": -0.036, "standard_error": 0.068, "cells": 126, "mean_from_the_stack_with_no_layer": 0.229}, "r2SCAN": {"vacuum_step_hafnia_less_silica_eV": -0.97, "slab_gap_eV": 2.88, "highest_filled_state_shares": {"Si": 0.0, "O": 0.94, "Hf": 0.03, "Nb": 0.0, "In": 0.02}, "lowest_empty_state_shares": {"Si": 0.01, "O": 0.39, "Hf": 0.02, "Nb": 0.4, "In": 0.18}, "threshold_shift_V": -1.005, "largest_force_left_eV_per_angstrom": 0.11, "dopants": {"In": {"effective_coordination_number": 4.19, "oxygen_bond_angstrom": 2.107, "share_of_its_oxygens_on_Si": 0.07, "share_of_its_oxygens_on_Hf": 0.64}, "Nb": {"effective_coordination_number": 4.39, "oxygen_bond_angstrom": 1.908, "share_of_its_oxygens_on_Si": 0.33, "share_of_its_oxygens_on_Hf": 0.2}}, "Si_O_Si_bridges": 45, "oxygens_on_one_Si": 6, "O_O_bonds": 0}, "structure_from_the_learned_potentials": {"cell_angstrom": [10.5, 10.5, 30.0], "elements": "Si Si O O O Si O Si Si O O Si O O Si O O O O O O Si O O Si Si Si Si O O O Si O O O O Si O Si O O O O O Si O O O Si O O Si O Si O O Si O O O Si O Si O O O O O Si O Si O O O O Hf O Hf O Hf O O Hf O Hf Hf O O Hf O O O Hf O Hf O Hf O O O Hf O Hf O Hf Hf O Hf O O O O O O O O O O O O Hf O O O O Hf Hf O O Hf O O O Hf Hf Hf O Hf O O Hf O O O O O Nb Nb O O Nb O O O O In O O In O Nb O O O In O In O", "tags": "011011000100011110110110101111011001110111111100100100111010000011000100212111112222122221121212211111221112212111212121221212121222212221112211111111111111111111111111", "positions_angstrom": [[5.265, 9.789, 6.51], [7.466, 5.832, 9.54], [7.383, 7.429, 19.03], [4.364, 3.748, 6.915], [8.503, 5.29, 10.65], [10.438, 5.372, 13.337], [2.082, 4.79, 7.565], [4.171, 7.804, 8.523], [0.012, 1.104, 7.237], [0.955, 9.007, 14.718], [4.382, 6.175, 8.243], [0.307, 8.926, 6.245], [2.952, 1.602, 7.72], [9.107, 1.685, 13.205], [9.086, 9.047, 11.415], [7.516, 4.167, 13.239], [6.559, 6.58, 13.09], [5.263, 8.869, 7.887], [9.34, 2.768, 10.765], [9.112, 0.135, 11.098], [6.665, 4.502, 9.036], [3.532, 7.627, 11.62], [1.755, 2.933, 9.436], [0.81, 10.486, 6.348], [9.714, 1.498, 11.677], [8.231, 9.89, 6.482], [1.011, 8.143, 13.327], [6.433, 7.6, 11.861], [3.28, 6.026, 11.884], [0.795, 1.42, 11.868], [0.596, 0.721, 8.735], [6.247, 3.295, 12.766], [9.064, 6.203, 13.522], [3.448, 6.298, 5.874], [4.139, 8.991, 5.584], [7.593, 8.716, 11.947], [2.38, 1.676, 11.826], [6.408, 2.855, 11.217], [2.056, 1.378, 9.053], [2.34, 8.399, 12.41], [9.36, 8.226, 10.056], [1.794, 0.465, 16.622], [6.504, 6.875, 10.374], [4.894, 4.185, 12.921], [9.783, 4.32, 10.56], [2.662, 3.282, 11.981], [1.498, 8.148, 5.454], [10.365, 4.466, 9.042], [7.595, 5.654, 13.88], [6.758, 9.815, 5.824], [2.825, 8.132, 7.665], [5.726, 3.505, 9.888], [8.307, 6.558, 8.335], [2.994, 7.885, 6.057], [3.658, 7.972, 10.039], [2.827, 0.922, 10.413], [3.746, 4.48, 11.805], [8.932, 0.849, 6.874], [10.222, 8.641, 12.478], [9.318, 9.075, 5.556], [3.603, 5.219, 7.135], [0.397, 2.699, 7.126], [4.455, 2.186, 7.521], [5.073, 0.924, 6.684], [4.409, 4.31, 10.343], [0.188, 4.812, 11.821], [5.297, 2.321, 8.92], [10.45, 8.149, 7.664], [1.056, 3.74, 8.235], [4.96, 8.198, 12.137], [9.045, 8.014, 8.493], [8.076, 9.159, 7.915], [2.091, 5.619, 24.486], [9.159, 9.775, 20.847], [9.086, 5.619, 24.483], [9.181, 8.458, 19.3], [6.007, 8.3, 17.042], [3.864, 5.9, 20.372], [1.962, 8.353, 17.114], [7.316, 0.766, 20.427], [9.079, 2.809, 24.542], [2.085, 0.368, 24.492], [0.337, 1.66, 24.12], [0.341, 0.407, 22.536], [9.082, 3.32, 19.254], [9.093, 9.498, 23.023], [9.091, 0.37, 24.494], [0.336, 3.133, 22.734], [3.838, 6.908, 24.118], [5.613, 3.594, 17.012], [5.572, 7.048, 20.646], [5.588, 8.058, 24.545], [7.364, 5.921, 20.461], [5.584, 0.368, 24.479], [2.163, 8.47, 19.193], [7.346, 0.401, 22.536], [2.089, 4.246, 23.015], [8.986, 4.476, 20.906], [0.372, 7.386, 19.04], [2.119, 4.516, 20.807], [5.491, 3.244, 19.128], [7.409, 9.942, 18.873], [9.084, 4.244, 23.016], [7.324, 5.655, 22.536], [0.404, 5.919, 20.452], [3.781, 0.726, 20.386], [3.874, 9.816, 18.948], [5.581, 4.248, 23.019], [2.091, 2.811, 24.543], [9.108, 7.001, 20.756], [2.088, 8.061, 24.544], [1.993, 9.767, 20.805], [5.662, 9.779, 20.869], [5.557, 1.79, 20.638], [7.343, 8.379, 22.733], [9.076, 1.812, 20.694], [5.584, 5.616, 24.497], [7.325, 2.264, 18.894], [3.826, 0.399, 22.531], [0.226, 4.607, 18.968], [5.589, 9.49, 23.015], [5.581, 2.809, 24.543], [3.873, 4.663, 18.79], [3.839, 8.375, 22.726], [8.211, 2.687, 15.869], [3.833, 1.659, 24.112], [1.95, 3.274, 19.009], [3.835, 3.123, 22.718], [5.651, 4.504, 20.771], [7.338, 6.908, 24.12], [0.341, 8.379, 22.723], [0.343, 5.656, 22.531], [7.331, 3.129, 22.724], [0.311, 0.691, 20.344], [0.341, 6.912, 24.114], [2.09, 9.497, 23.017], [3.842, 5.652, 22.534], [5.569, 8.557, 19.233], [2.012, 1.773, 20.562], [9.018, 8.267, 17.081], [7.334, 1.662, 24.114], [9.093, 8.058, 24.546], [6.255, 0.698, 16.372], [7.614, 4.903, 18.662], [2.197, 7.034, 20.654], [3.083, 0.931, 13.068], [6.33, 2.372, 15.748], [2.974, 0.923, 14.988], [4.1, 6.184, 15.602], [1.059, 1.703, 14.676], [9.841, 2.264, 14.803], [9.521, 0.326, 15.974], [10.332, 4.076, 14.344], [4.101, 2.281, 15.435], [0.282, 9.857, 18.648], [7.709, 9.86, 16.763], [2.013, 3.513, 17.061], [3.818, 2.142, 18.881], [3.637, 4.501, 16.516], [0.193, 2.105, 18.807], [0.589, 9.651, 16.535], [3.906, 7.349, 18.756], [7.302, 5.545, 15.443], [3.842, 9.851, 15.293], [3.97, 8.032, 16.329], [6.21, 2.095, 13.844], [7.457, 6.574, 17.116], [1.019, 6.538, 13.664]]}, "structure_after_r2SCAN": {"cell_angstrom": [10.5, 10.5, 30.0], "elements": "Si Si O O O Si O Si Si O O Si O O Si O O O O O O Si O O Si Si Si Si O O O Si O O O O Si O Si O O O O O Si O O O Si O O Si O Si O O Si O O O Si O Si O O O O O Si O Si O O O O Hf O Hf O Hf O O Hf O Hf Hf O O Hf O O O Hf O Hf O Hf O O O Hf O Hf O Hf Hf O Hf O O O O O O O O O O O O Hf O O O O Hf Hf O O Hf O O O Hf Hf Hf O Hf O O Hf O O O O O Nb Nb O O Nb O O O O In O O In O Nb O O O In O In O", "tags": "011011000100011110110110101111011001110111111100100100111010000011000100212111112222122221121212211111221112212111212121221212121222212221112211111111111111111111111111", "positions_angstrom": [[5.265, 9.789, 6.51], [7.516, 5.796, 9.555], [7.752, 7.292, 18.97], [4.364, 3.748, 6.915], [8.551, 5.223, 10.652], [10.618, 5.281, 13.333], [2.082, 4.79, 7.565], [4.171, 7.804, 8.523], [0.012, 1.104, 7.237], [1.146, 8.904, 14.69], [4.382, 6.175, 8.243], [0.307, 8.926, 6.245], [2.952, 1.602, 7.72], [9.344, 1.651, 13.268], [9.179, 8.999, 11.442], [7.643, 4.13, 13.146], [6.726, 6.564, 13.156], [5.263, 8.869, 7.887], [9.474, 2.713, 10.815], [9.234, 0.091, 11.169], [6.665, 4.502, 9.036], [3.64, 7.573, 11.632], [1.754, 2.931, 9.435], [0.81, 10.486, 6.348], [9.876, 1.447, 11.724], [8.231, 9.89, 6.482], [1.136, 8.054, 13.304], [6.541, 7.556, 11.911], [3.395, 5.979, 11.923], [0.955, 1.315, 11.872], [0.596, 0.721, 8.735], [6.376, 3.229, 12.734], [9.242, 6.107, 13.509], [3.448, 6.298, 5.874], [4.139, 8.991, 5.584], [7.688, 8.688, 11.989], [2.533, 1.614, 11.815], [6.485, 2.811, 11.175], [2.056, 1.378, 9.053], [2.433, 8.352, 12.37], [9.389, 8.215, 10.051], [2.142, 0.354, 16.543], [6.588, 6.829, 10.433], [5.01, 4.097, 12.929], [9.851, 4.278, 10.577], [2.752, 3.232, 11.996], [1.498, 8.148, 5.454], [10.365, 4.466, 9.042], [7.769, 5.575, 13.856], [6.758, 9.815, 5.824], [2.825, 8.132, 7.665], [5.764, 3.483, 9.886], [8.307, 6.558, 8.335], [2.994, 7.885, 6.057], [3.737, 7.951, 10.056], [2.909, 0.918, 10.357], [3.84, 4.427, 11.84], [8.932, 0.849, 6.874], [10.32, 8.532, 12.479], [9.318, 9.075, 5.556], [3.603, 5.219, 7.135], [0.397, 2.699, 7.126], [4.455, 2.186, 7.521], [5.073, 0.924, 6.684], [4.462, 4.286, 10.362], [0.307, 4.777, 11.79], [5.297, 2.321, 8.92], [10.45, 8.149, 7.664], [1.056, 3.74, 8.235], [5.059, 8.129, 12.177], [9.045, 8.014, 8.493], [8.076, 9.159, 7.915], [2.478, 5.468, 24.417], [9.538, 9.632, 20.78], [9.474, 5.468, 24.413], [9.552, 8.316, 19.238], [6.364, 8.184, 16.983], [4.244, 5.758, 20.313], [2.331, 8.254, 17.044], [7.694, 0.627, 20.366], [9.467, 2.659, 24.473], [2.472, 0.218, 24.423], [0.725, 1.51, 24.051], [0.729, 0.256, 22.467], [9.457, 3.177, 19.195], [9.48, 9.347, 22.953], [9.478, 0.219, 24.425], [0.724, 2.982, 22.665], [4.226, 6.758, 24.049], [5.961, 3.456, 16.969], [5.952, 6.909, 20.579], [5.975, 7.908, 24.476], [7.742, 5.776, 20.399], [5.971, 0.218, 24.409], [2.546, 8.319, 19.135], [7.733, 0.251, 22.467], [2.476, 4.096, 22.946], [9.368, 4.336, 20.84], [0.752, 7.251, 18.974], [2.507, 4.372, 20.734], [5.86, 3.09, 19.081], [7.799, 9.812, 18.803], [9.471, 4.093, 22.947], [7.712, 5.504, 22.467], [0.783, 5.78, 20.385], [4.156, 0.578, 20.32], [4.251, 9.678, 18.873], [5.969, 4.098, 22.95], [2.478, 2.66, 24.474], [9.483, 6.864, 20.683], [2.476, 7.91, 24.475], [2.372, 9.621, 20.732], [6.05, 9.636, 20.793], [5.93, 1.645, 20.583], [7.73, 8.228, 22.664], [9.457, 1.679, 20.637], [5.971, 5.466, 24.428], [7.697, 2.123, 18.847], [4.214, 0.249, 22.462], [0.608, 4.465, 18.91], [5.976, 9.339, 22.946], [5.968, 2.658, 24.474], [4.259, 4.521, 18.731], [4.227, 8.224, 22.656], [8.496, 2.572, 15.83], [4.221, 1.509, 24.043], [2.318, 3.123, 18.948], [4.223, 2.972, 22.648], [6.041, 4.36, 20.708], [7.725, 6.757, 24.051], [0.729, 8.228, 22.654], [0.73, 5.505, 22.462], [7.718, 2.978, 22.654], [0.684, 0.557, 20.293], [0.728, 6.762, 24.045], [2.477, 9.346, 22.948], [4.23, 5.501, 22.465], [5.936, 8.413, 19.168], [2.385, 1.63, 20.502], [9.382, 8.156, 17.019], [7.721, 1.512, 24.045], [9.481, 7.908, 24.477], [6.565, 0.557, 16.311], [8.022, 4.776, 18.594], [2.576, 6.891, 20.594], [3.358, 0.874, 12.981], [6.628, 2.235, 15.688], [3.29, 0.817, 14.916], [4.431, 6.074, 15.546], [1.379, 1.584, 14.59], [10.172, 2.151, 14.846], [9.872, 0.27, 15.988], [10.596, 3.985, 14.33], [4.426, 2.158, 15.392], [0.638, 9.729, 18.586], [8.047, 9.742, 16.697], [2.374, 3.381, 17.002], [4.189, 1.991, 18.824], [4.002, 4.388, 16.478], [0.567, 1.956, 18.739], [0.925, 9.535, 16.526], [4.274, 7.203, 18.692], [7.557, 5.395, 15.424], [4.136, 9.722, 15.161], [4.326, 7.937, 16.25], [6.454, 2.008, 13.777], [7.809, 6.453, 17.064], [1.19, 6.454, 13.656]]}, "run_times": ["melt and quench of 2 cells with the learned potential PET-MAD, 64 runs (168 atoms): 4,223 to 6,777 s each on 4 vCPUs (AMD EPYC).", "r²SCAN relaxation, 127 runs (168 atoms): 143 to 1,041 s each on 16 vCPUs (AMD EPYC, Intel Xeon).", "HSE06 single point, 4 runs (168 atoms): 606 to 761 s each on 16 vCPUs (AMD EPYC, Intel Xeon)."]}